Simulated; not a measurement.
{"formula": "Sc3MgO", "space_group": "Cmcm", "property": "plasma frequency and Fermi velocity", "method": {"name": "r²SCAN", "program": "The DFT code and BoltzTraP2 26.3.1", "known_error": "In our tests on 28 metals, its plasma frequencies missed the measured ones by 13% in the median and were mostly too high, most of all in the magnets Fe and FeSn, at 1.7 and 2.6 times the measured."}, "notes": ["BoltzTraP2 interpolated the bands from 551 irreducible k-points. The sums over the Fermi surface are at 300 K, without spin–orbit coupling. The plasma frequency is Drude's, unscreened. All electrons are taken to have one mean free path λ, which isn't calculated. Correlations that make electrons heavier are left out."], "values": {"plasma_frequency_eV": 2.49, "rms_fermi_velocity_1e5_m_per_s": 2.61, "resistivity_times_mean_free_path_1e-16_ohm_m2": 22.5, "lowest_plasma_frequency_eV": 1.37, "highest_plasma_frequency_eV": 3.55, "resistivity_times_mean_free_path_along_best_axis_1e-16_ohm_m2": 12.0, "resistivity_times_mean_free_path_along_worst_axis_1e-16_ohm_m2": 57.4}, "structure": {"cell": {"a": 3.311, "b": 12.385, "c": 8.992}, "sites": [["Sc", "4c", 0, 0.0333, 0.25], ["Sc", "8f", 0, 0.382, 0.0385], ["Mg", "4c", 0, 0.7409, 0.25], ["O", "4a", 0, 0, 0]], "relaxed_in": "r²SCAN", "starting_structure": "a calculated one from the Alexandria database"}, "ground_state": {"method": "r²SCAN", "program": "dft", "energy_above_hull_meV_per_atom": 58, "magnetic_order": "none"}, "notes_on_the_results": {"notes": ["The plasma frequency is 3.55 eV along a, 2.01 along c and 1.37 along b, with a root mean square of 2.49. On their own k-mesh, these sums have 0.64 states per eV and atom at the Fermi level.", "The resistivity times λ is 12.0 × 10⁻¹⁶ Ω m² along a, 31.0 along c and 57.4 along b, with a harmonic mean of 22.5.", "The remaining notes are on the crystal's structure and ground state.", "The crystal lies 58 meV per atom above another structure of this formula, one from OQMD in space group Pm-3m."]}, "run_times": {"this_property": ["r²SCAN single point with band energies, 5 runs (10 atoms, 288 k-points): from 8 s (bands at 88 k-points) to 17 s (bands at 551 k-points) on 16 vCPUs (AMD EPYC), summing to 67 s.", "BoltzTraP2, band interpolation and Boltzmann transport, 3 runs (10 atoms, 9 bands): from 3 s (220 irreducible k-points) to 5 s (551 irreducible k-points) on 4 vCPUs (AMD EPYC), summing to 12 s.", "Together these used 19 vCPU-minutes."]}}